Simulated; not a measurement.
{"formula": "Ba2CrTaS6", "space_group": "R-3m", "property": "orbital make-up of the electronic states", "method": {"name": "r²SCAN, with Löwdin's projections of the states", "program": "our DFT code", "known_error": "In our tests on 61 crystals, our DFT code and VASP agreed within 0.05 eV on a centre and 1 point on a share nine times in ten, but another choice of orbitals often changes a share by 10 to 60% of itself, and typically moves a centre by 0.1 eV, or by 0.3 for an early metal's d and 0.7 for a metal's p."}, "notes": ["Our DFT code projects the states on free atoms' orbitals, made orthogonal by Löwdin's method, and our own script averages over energy, so counts and shares are approximate.", "A shell's centre is the mean energy of the middle 80% of its filled states, over all its element's atoms, and its marks are the means around their 10% and 90% points. Its count includes its share of the bonds, so a formally empty shell has one too.", "Energies are from the valence-band top, and states are counted down to −17 eV. A shell may have gaps between its marks, so its centre is a mean and needn't be a level. Weight in a distant band can pull a mark far out, and the centre too.", "The shares of the highest filled and the lowest empty state are means over any states that are degenerate with them. Those within 0.3 eV can differ, since a flatter band nearby can outweigh that state.", "The rest of the states lies in shells that aren't named, such as most elements' outer s, or in no orbital, as between the atoms. Most metals' empty p shells aren't projected on, so their neighbours' counts and shares take in part of that weight.", "The empty d shell of Ba is projected on for the shares, and not for the counts.", "The d shell of Ba is wide enough to take in part of the neighbours' states, so its weight in the filled states can be too high.", "These states are calculated without spin–orbit coupling, which would split Ba 5p and Ta 5d.", "The remaining notes are on the crystal's structure and ground state.", "r²SCAN can choose the wrong magnetic order, or give one to a crystal that really has none."], "caution": "The crystal's structure or ground state is in some doubt; see the notes after the results.", "structure": {"cell": {"a": 6.83, "c": 34.289}, "sites": [["Ba", "6c", 0, 0, 0.1204], ["Ba", "6c", 0, 0, 0.2938], ["Cr", "6c", 0, 0, 0.4146], ["Ta", "3a", 0, 0, 0], ["Ta", "3b", 0, 0, 0.5], ["S", "18h", 0.1628, 0.8372, 0.4564], ["S", "18h", 0.1666, 0.8334, 0.6256]], "relaxed_in": "r²SCAN", "starting_structure": "a calculated one from the Alexandria database"}, "values": {"filled_shells": {"Ba 5p": {"electrons_per_atom": 6.0, "centre_eV": -12.77, "lower_mark_eV": -13.4, "upper_mark_eV": -12.0}, "Cr 3d": {"electrons_per_atom": 4.7, "centre_eV": -2.5, "lower_mark_eV": -5.5, "upper_mark_eV": -0.8}, "Ta 5d": {"electrons_per_atom": 3.6, "centre_eV": null, "lower_mark_eV": null, "upper_mark_eV": -2.0}, "S 3p": {"electrons_per_atom": 4.9, "centre_eV": -2.62, "lower_mark_eV": -4.6, "upper_mark_eV": -0.7}}, "shares_within_0.3_eV_of_the_valence_band_top_percent": {"S 3p": 95, "Ba 5d": 3, "Cr 3d": 1, "the rest": 1}, "shares_within_0.3_eV_of_the_conduction_band_bottom_percent": {"Ta 5d": 39, "Cr 3d": 30, "S 3p": 19, "Ba 5d": 6, "the rest": 6}, "shares_of_the_highest_filled_state_percent": {"S 3p": 99, "the rest": 1}, "shares_of_the_lowest_empty_state_percent": {"Ta 5d": 43, "Cr 3d": 31, "S 3p": 15, "Ba 5d": 5, "the rest": 5}}, "ground_state": {"method": "r²SCAN", "program": "our DFT code", "energy_above_hull_meV_per_atom": 29, "magnetic_order": "antiferromagnetic"}, "notes_on_the_results": {"notes": ["Part of Ta 5d lies far down, among the s bands, which pull its lower mark down to −11.0 eV, and can pull its centre too, which comes out at −4.35 eV, so neither is given as a value.", "The highest energy at which Ba 5p holds most of the states is −12.59 eV, with no empty range between that and the next filled states.", "The remaining notes are on the crystal's structure and ground state.", "Without a U, the gap in r²SCAN of a compound with moments on an open d shell can be several times too narrow."]}, "run_times": {"this_property": ["Our DFT code, r²SCAN single point with density of states, 2 runs (40 atoms, 75 k-points, 405-point k-mesh for the density of states, spin-polarised): 6.0 to 6.6 min each on 16 vCPUs (AMD EPYC).", "Of these, the runs added for the analysis of the shells (methods run: r²SCAN) used 97 vCPU-minutes.", "Of these, the runs added for the analysis of the band edges (methods run: r²SCAN) used 1.8 vCPU-hours.", "A calculation may also rest on runs that weren't added for it."]}}